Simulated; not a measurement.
{"formula": "La3IrAg2", "space_group": "Cmmm", "property": "Mössbauer parameters", "of": {"nucleus": "193Ir"}, "method": {"name": "r²SCAN", "program": "dft", "known_error": "These runs use's own PAW data, which differ from the ground state's."}, "notes": ["Spin–orbit coupling is left out, which can move the gradients at and beside Ir. In our tests it moved some heavy elements' by next to nothing, and Bi's in Bi₂Se₃ by over half."], "values": {"sites": {"Ir": {"isomer_shift_mm_per_s": 2.26, "quadrupole_splitting_mm_per_s": -1.13, "Vzz_1e21_V_per_m2": -6.87, "asymmetry": 0.66, "Vzz_axis": "along a"}}}, "structure": {"cell": {"a": 5.195, "b": 15.676, "c": 7.637}, "sites": [["La", "4k", 0, 0, 0.2387], ["La", "8n", 0, 0.3212, 0.2215], ["Ir", "4i", 0, 0.1475, 0], ["Ag", "2b", 0.5, 0, 0], ["Ag", "2c", 0.5, 0, 0.5], ["Ag", "4j", 0, 0.1661, 0.5]], "relaxed_in": "r²SCAN", "starting_structure": "a calculated one from the Alexandria database"}, "ground_state": {"method": "r²SCAN", "program": "dft", "energy_above_hull_meV_per_atom": 56, "magnetic_order": "none"}, "notes_on_the_results": {"notes": ["The parameters are for atoms at rest. Velocities are for the γ ray of 73 keV. The splitting has the sign of eQVzz, for the ground level's tabulated quadrupole moment Q of +751 mb (Stone, IAEA, INDC(NDS)-0833, 2021).", "By Löwdin's projections in the DFT code, Ir's d orbitals hold 8.08 electrons, and dxy + dx²−y² − (dxz + dyz)/2 − dz² is 0.00, with z along the axis of Vzz. These counts move charge from anions to cations, so they compare only between sites with like neighbours, and to about 0.03 electron. A positive imbalance makes Vzz more positive, but uneven p orbitals, which aren't counted, often outweigh it.", "The isomer shift is against Ir metal, from the density at the nucleus by a straight line that is fitted to the measured shifts of 7 sites. So few sites make the known error itself unsure, and five of them are complex ions, which we calculated in salts of our own choice."]}, "run_times": {"this_property": ["r²SCAN single point with electric field gradients (12 atoms, 576 k-points): 2.3 min on 4 vCPUs (Intel Xeon).", "r²SCAN single point with electric field gradients on a coarser k-mesh as a check (12 atoms, 320 k-points): 1.8 min on 4 vCPUs (Intel Xeon).", "r²SCAN single point (12 atoms, 320 k-points): 19 s on 16 vCPUs (AMD EPYC).", "Together these used 22 vCPU-minutes."]}}